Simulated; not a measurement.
{"formula": "Cs3Cr2Br7", "space_group": "I4/mmm", "property": "magnetic ordering temperature, exchange couplings and magnons", "method": {"name": "r²SCAN linear response, with a classical Monte Carlo", "program": "The DFT code and UppASD 6.0.2"}, "notes": ["These values belong to the calculated collinear order, which may well not be the real one, and another order would have others.", "The spins are turned slightly, with all the electrons free to relax, and the energy is mapped on E = −Σ J e·e over pairs of unit vectors, so a positive J favours parallel spins.", "The response leaves out the U with which the crystal was relaxed.", "The Curie–Weiss temperature is much rougher than an ordering temperature, and can have the wrong sign where couplings compete.", "A coupling's neighbours are the number of such pairs that an atom of its first site has, on average.", "The remaining notes are on the crystal's structure and ground state.", "r²SCAN+U+rVV10 can choose the wrong magnetic order, or give one to a crystal that really has none."], "caution": "Some of these results are doubtful; see the notes after them.", "structure": {"cell": {"a": 5.327, "c": 27.876}, "sites": [["Cs", "2a", 0, 0, 0], ["Cs", "4e", 0, 0, 0.1821], ["Cr", "4e", 0, 0, 0.4049], ["Br", "2b", 0, 0, 0.5], ["Br", "4e", 0, 0, 0.3111], ["Br", "8g", 0, 0.5, 0.0934]], "relaxed_in": "r²SCAN+U+rVV10 (U = 1 eV on Cr)", "starting_structure": "a calculated one from the Alexandria database"}, "values": {"curie_temperature_K": 388, "mean_field_temperature_K": 679, "curie_weiss_temperature_K": 679, "model_keeps_the_order": true, "magnon_bandwidth_meV": 167, "spin_wave_stiffness_meV_Å2": 141, "exchange_stiffness_pJ_per_m": 1.1, "mean_spins_with_what_they_induce_μB": {"Cr": 4.0}, "chief_couplings": [{"pair": "Cr–Cr", "distance_Å": 5.3, "neighbours": 1, "J_meV": 32.4}, {"pair": "Cr–Cr", "distance_Å": 5.33, "neighbours": 4, "J_meV": 33.6}, {"pair": "Cr–Cr", "distance_Å": 9.42, "neighbours": 4, "J_meV": 0.04}, {"pair": "Cr–Cr", "distance_Å": 10.65, "neighbours": 4, "J_meV": 1.5}]}, "ground_state": {"method": "r²SCAN+U+rVV10", "program": "dft", "energy_above_hull_meV_per_atom": 19, "magnetic_order": "ferromagnetic", "kind_of_order_is_decided_in_this_method": false}, "notes_on_the_results": {"notes": ["An oxide or a halide without a gap is often a false metal, whose couplings can be far from the real crystal's.", "In this calculation it is a metal.", "All of one atom's couplings add up to: Cr +176 meV. The model fades them out between 12 and 24 Å, and each sum is of the faded ones, though the chief couplings are given whole.", "In the model this order is stable against every small turn, so no spiral, canting or other order lies lower.", "In one direction its order has next to no stiffness, since its layers or chains are hardly coupled or since couplings cancel, and a lone layer or chain of such spins never quite orders. So the Monte Carlo's figure is only an estimate: the temperature at which the order spreads across the finite sample that was simulated, or across one of its layers. Whether and where the real crystal orders would depend on its anisotropy and on quantum fluctuations, which are left out.", "The magnons are from linear spin-wave theory without anisotropy. Their stiffness is the geometric mean of three principal values that run from 8.6 to 570 meV Å². The higher magnons would be broadened by the electrons' spin flips.", "The response is on a k-mesh of 288 points, with a smearing of 0.1 eV.", "A metal's distant couplings converge slowly. In our test on 142 metals of up to 16 atoms, by the force theorem, a k-mesh 1.5 times as fine, with the couplings faded out by 36 Å, changed the mean-field temperature by a median 1%. It changed those stiffnesses and magnon speeds that we would give as values by a median 3%, and one in ten by over 14%, and it reversed the order's stability against small turns in 9 of the metals.", "The remaining notes are on the crystal's structure and ground state.", "The magnetic order is undecided, since the lowest states are too close to rank with confidence.", "The Cr ions lie on a symmetry axis and, by a rough count from the net moment, may have their d level partly filled, and no run started from a Jahn–Teller distortion that alternates from ion to ion. So r²SCAN+U+rVV10 could have missed a gap that needs such a distortion, or an order of the orbitals or charges.", "The crystal comes out as a metal with its U, which suits insulators: a U favours moments, and an order of charges or orbitals that would open a gap can be missed."]}, "run_times": {"this_property": ["r²SCAN single point (12 atoms, 49 k-points, spin-polarised, light settings): 23 s on 4 vCPUs (Intel Xeon).", "r²SCAN single point with exchange couplings (12 atoms, 288 k-points, spin-polarised): 8.9 min on 4 vCPUs (Intel Xeon).", "UppASD, classical Heisenberg Monte Carlo temperature scan with the model's ground state and spin waves (2 spins and 302 couplings per cell, supercells of some thousands of spins): 5.6 min on 2 vCPUs (AMD EPYC).", "Together these used 48 vCPU-minutes."]}}